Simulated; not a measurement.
{"formula": "ZnB2C8N8", "space_group": "P-3m1", "property": "one free layer's structure and bands, and the energy to peel it off the crystal", "method": {"name": "r²SCAN+rVV10, with HSE06 for the gap that is marked so", "program": "dft", "known_error": "In our tests its exfoliation energies lay within the wide scatter of measurements for three crystals and 35% under the one measurement for a fourth, the gaps of 11 monolayers were on average a fifth narrower than tunnelling spectra give on a substrate (which itself narrows them), and the ionisation energies of three dichalcogenides were within 0.15 eV of the usual values on a substrate, so that with the narrow gaps their affinities came out 0.4 to 0.6 eV too large, while wide-gap BN's ionisation energy was 1.5 eV too small. Those tests were all without HSE06."}, "notes": ["The layer's values leave out spin–orbit coupling.", "The shortest contact between the crystal's layers is C–N.", "The layer was relaxed with about 14 Å of vacuum between its images, keeping its symmetry, and wasn't tested for distortions or unstable vibrations. Its cell is converged to about 0.3% by its stress, with any steps made between relaxations in fixed cells.", "The space group and the ground state are the bulk crystal's, as are the sizes of the errors in the later notes, though their warnings about the method hold for the layer too.", "The remaining notes are on the crystal's structure and ground state.", "The gap in r²SCAN+rVV10 is typically 20 to 30% too narrow, by our tests."], "caution": "Some of these results are doubtful; see the notes after them.", "structure": {"free_layer": {"layer_group_in_its_standard_setting": "p-3m1", "cell": {"a": 7.44, "b": 7.44, "gamma": 120.0}, "columns": ["element", "x", "y", "height_Å"], "atoms": [["Zn", 0.0, 0.0, 0.0], ["B", 0.3333, 0.6667, -2.218], ["B", 0.6667, 0.3333, 2.218], ["C", 0.3333, 0.6667, -3.784], ["C", 0.2185, 0.437, -1.637], ["C", 0.2185, 0.7815, -1.637], ["C", 0.563, 0.7815, -1.637], ["C", 0.437, 0.2185, 1.637], ["C", 0.7815, 0.2185, 1.637], ["C", 0.7815, 0.563, 1.637], ["C", 0.6667, 0.3333, 3.784], ["N", 0.3333, 0.6667, -4.937], ["N", 0.1366, 0.2732, -1.182], ["N", 0.1366, 0.8634, -1.182], ["N", 0.7268, 0.8634, -1.182], ["N", 0.2732, 0.1366, 1.182], ["N", 0.8634, 0.1366, 1.182], ["N", 0.8634, 0.7268, 1.182], ["N", 0.6667, 0.3333, 4.937]], "relaxed_in": "r²SCAN+rVV10"}, "bulk_crystal": {"cell": {"a": 7.463, "c": 5.876}, "sites": [["Zn", "1a", 0, 0, 0], ["B", "2d", "1/3", "2/3", 0.3631], ["C", "2d", "1/3", "2/3", 0.6319], ["C", "6i", 0.2181, 0.7819, 0.2711], ["N", "2d", "1/3", "2/3", 0.828], ["N", "6i", 0.1347, 0.8653, 0.2042]], "relaxed_in": "r²SCAN+rVV10", "starting_structure": "a calculated one from the Materials Project"}}, "values": {"exfoliation_energy_meV_per_Å2": 24.8, "exfoliation_energy_meV_per_atom": 63, "layer_band_gap_eV": 5.71, "layer_gap_is_direct": null, "layer_least_direct_gap_eV": 5.72, "layer_least_direct_gap_at": "Γ", "layer_band_gap_hse06_eV": 6.87, "layer_ionisation_energy_eV": 10.07, "layer_electron_affinity_eV": 4.36, "layer_magnetic_order": "none", "layer_thickness_between_outermost_nuclei_Å": 9.87, "layer_strain_when_freed_percent": -0.3, "layer_spacing_in_the_crystal_Å": 5.88, "shortest_contact_between_layers_Å": 3.0}, "ground_state": {"method": "r²SCAN+rVV10", "program": "dft", "energy_above_hull_meV_per_atom": 556, "magnetic_order": "none"}, "notes_on_the_results": {"notes": ["The layer's gap comes out indirect, with its valence top at M and its conduction bottom at Γ, but by under 0.1 eV, too little for the method to settle.", "In HSE06, by the DFT code, at the same positions and without spin–orbit coupling, the layer's gap is 6.87 eV, direct or nearly so. The crystal's gap in HSE06 is 7.33 eV."]}, "run_times": {"this_property": ["r²SCAN+rVV10 single point, 2 runs (19 atoms, 45 k-points): 5 to 16 s each on 4 vCPUs.", "r²SCAN+rVV10 single point (19 atoms, 9 k-points, cell with vacuum): 7 s on 16 vCPUs (AMD EPYC).", "r²SCAN+rVV10 relaxation in a fixed cell, 3 runs (19 atoms, 9 k-points, cell with vacuum): from 11 s (5 steps) to 23 s (9 steps) on 4 vCPUs, summing to 49 s.", "r²SCAN+rVV10 single point (19 atoms, 9 k-points, cell with vacuum): 12 s on 4 vCPUs (AMD EPYC).", "r²SCAN+rVV10 single point with band energies, 2 runs (19 atoms, 9 k-points, cell with vacuum): 9 s (bands at 15 k-points) and 10 s (bands at 22 k-points) on 16 vCPUs (AMD EPYC).", "HSE06 single point with band energies (19 atoms, 9 k-points, bands at 1 k-point, cell with vacuum): 19 s on 32 vCPUs (AMD EPYC).", "HSE06 single point with band energies (19 atoms, 36 k-points, bands at 1 k-point): 12 s on 16 vCPUs (AMD EPYC).", "Together these used 26 vCPU-minutes."]}}